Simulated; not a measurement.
{"formula": "Y6SiTe3S2", "space_group": "C2/m", "property": "electric field gradients and quadrupole couplings", "method": {"name": "r²SCAN+rVV10", "program": "dft", "known_error": "In our tests on 74 crystals, 83 quadrupole couplings of various elements lay typically 10% from the measured ones, and within 25% four times in five, though small ones can be far off."}, "notes": ["The gradients are for atoms at rest. Vzz is the tensor's principal value of largest size. A coupling is the size of eQVzz/h, for the isotope's tabulated quadrupole moment Q (Stone, IAEA, INDC(NDS)-0833, 2021). A site's number counts its element's sites in the structure's order.", "Spin–orbit coupling is left out, which can move the gradients at and beside Te. In our tests it moved some heavy elements' by next to nothing, and Bi's in Bi₂Se₃ by over half."], "caution": "Some of these results are doubtful; see the notes after them.", "structure": {"cell": {"a": 7.11, "b": 12.316, "c": 7.39, "beta": 108.65}, "sites": [["Y", "4i", 0.2606, 0, 0.7889], ["Y", "8j", 0.2358, 0.1655, 0.2114], ["Si", "2a", 0, 0, 0], ["Te", "2d", 0, 0.5, 0.5], ["Te", "4h", 0, 0.1673, 0.5], ["S", "4g", 0, 0.3334, 0]], "relaxed_in": "r²SCAN+rVV10", "starting_structure": "a calculated one from the Alexandria database"}, "values": {"sites": {"Y1": {"Vzz_1e21_V_per_m2": -4.59, "asymmetry": 0.01}, "Y2": {"Vzz_1e21_V_per_m2": -4.61, "asymmetry": 0.03}, "Si": {"Vzz_1e21_V_per_m2": 0.1, "asymmetry": 0.29}, "Te1": {"Vzz_1e21_V_per_m2": 6.62, "asymmetry": 0.19}, "Te2": {"Vzz_1e21_V_per_m2": 6.06, "asymmetry": 0.05}, "S": {"Vzz_1e21_V_per_m2": -0.12, "asymmetry": 0.16, "Vzz_axis": "at 50° to its shortest bond (to Y)", "isotope": "33S", "quadrupole_coupling_size_MHz": 0.205, "highest_NQR_line_MHz": 0.103}}}, "ground_state": {"method": "r²SCAN+rVV10", "program": "dft", "energy_above_hull_meV_per_atom": 10, "magnetic_order": "none"}, "notes_on_the_results": {"notes": ["By Löwdin's projections, S's p orbital along the axis of Vzz holds 1.59 electrons, and the two across it 1.57 each on average. These counts move charge from anions to cations, so they compare only between sites with like neighbours, and to about 0.03 electron. In our tests an imbalance of under 0.2 electron followed the gradient poorly.", "At Y1, Y2, Si, Te1 and Te2, a coarser mesh of k-points may change the gradient by up to a quarter, or by 0.04 × 10²¹ V/m² where it is small."]}, "run_times": {"this_property": ["r²SCAN+rVV10 single point with electric field gradients, 2 runs (12 atoms): 19 s (288 k-points) and 20 s (648 k-points) on 16 vCPUs (AMD EPYC).", "r²SCAN+rVV10 single point (12 atoms, 288 k-points): 25 s on 16 vCPUs (AMD EPYC).", "Together these used 17 vCPU-minutes."]}}